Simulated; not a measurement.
{"formula": "CaGe", "space_group": "Cmcm", "property": "Bader charges", "method": {"name": "r²SCAN, with Bader's analysis of the density", "program": "our DFT code", "known_error": "In our tests on over 100 crystals, our DFT code's and VASP's mean charges of an element differed by 0.01 e in the median, and by about 0.3 e at most, in perchlorates, where our DFT code's match a calculation with all the electrons."}, "notes": ["A Bader charge is not an oxidation state: in a salt it's usually smaller, and in an alloy it also counts how the atoms share the space.", "Our own script averages the atoms' charges, and gives any maximum of the density on a bond between two like atoms of a non-metal or metalloid to those atoms.", "Electrons between the atoms, as in an electride, count as an atom's unless the density has a maximum there.", "The remaining notes are on the crystal's structure and ground state.", "A crystal with this formula and space group has been made, but this one began from another, predicted structure, and needn't have the same arrangement of atoms."], "caution": "The crystal's structure or ground state is in some doubt; see the notes after the results.", "values": {"mean_charges_e": {"Ca": 1.34, "Ge": -1.34}, "mean_basin_volumes_Å3": {"Ca": 15.3, "Ge": 34.0}}, "structure": {"cell": {"a": 4.55, "b": 13.316, "c": 6.513}, "sites": [["Ca", "4c", 0, 0.0438, 0.25], ["Ca", "4c", 0, 0.7756, 0.25], ["Ge", "8f", 0, 0.4037, 0.0548]], "relaxed_in": "r²SCAN", "starting_structure": "a calculated one from the Alexandria database"}, "ground_state": {"method": "r²SCAN", "program": "our DFT code", "energy_above_hull_meV_per_atom": 17, "magnetic_order": "none"}, "notes_on_the_results": {"notes": ["The remaining notes are on the crystal's structure and ground state.", "The crystal lies 17 meV per atom above another structure of this formula, one from the Materials Project in space group Cmcm too but with its atoms arranged differently."]}, "run_times": {"this_property": ["Our DFT code, r²SCAN single point with Bader charges (8 atoms, 480 k-points): 25 s on 4 vCPUs (AMD EPYC)."]}}